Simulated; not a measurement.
{"material": "amorphous SiO₂/largely crystalline HfO₂ with an oxide layer of 75% Sr and 25% Tc", "family": "dipole layers between amorphous silica and largely crystalline hafnia", "design": {"dopant": "Tc", "codopant": "Sr", "share": 75}, "added_cations_1e14_per_cm2": {"Sr": 5.44, "Tc": 1.81}, "method": "Learned potentials made this structure. NEP89 quenched the two films, and PET-MAD relaxed them, and then, with every mass set to 25 u, melted the middle of the stack at 5000 K, held it at 3200 K for 4.5 ps, cooled it to 1400 K in 9 ps and then to 100 K, and relaxed it. r²SCAN at 500 eV (PAW, Γ point, dipole correction) then relaxed it for up to 12 steps, towards 0.12 eV/Å. Atoms tagged 0 stayed where the potentials put them, and those tagged 2 moved as one body. The undoped stacks' and crystalline oxides' values were calculated beforehand in the DFT code, with the same PAW files. A threshold shift is the vacuum step of a blank, which is the same stack with a layer of HfO₂, less this stack's. In trials with Tc alone, no chain of bonds joined the silica to the hafnia in 8 of 11 cells. The shift of such a cell is that of two separate faces with the oxide between them, and not of a bonded gate stack.", "check_against_measurements": "This method missed its check: for six elements, differences between mean shifts were 0.32 V off, where 0.25 was allowed and predicting no change gives 0.44. That supports a large change's direction, and not its size. The other quantities are unchecked. Measured with Sr alone, in other stacks: the most negative of five caps of unknown dose (Kirsch et al., Applied Physics Letters, 2008), whose shifts were 0.25 to 0.6 V in size (Sivasubramani et al., VLSI Symposium 2007). No measured shift was compared for Tc.", "limits": "There is no silicon channel, gate metal or fixed charge, and the layer was put at the interface by hand. The potentials have no explicit long-range electrostatics. PET-MAD's energies favour large dipoles more than r²SCAN's do, so it probably exaggerates differences between layers. The slab's free faces can set its gap. The melt's height is fixed by an assumed volume for each oxide, which the added thickness mostly repeats.", "note": "This is one small glass. Its step scatters from glass to glass by 0.6 to 1.2 V, depending on the layer, so only the mean of many is a prediction. A state's shares are as the DFT code divides it among the atoms, and another division would give other shares.", "zero_of_the_shifts": "The blank only adds HfO₂ to HfO₂, which should shift nothing, yet its vacuum step lies 0.26 ± 0.05 V from that of the stack with no layer, for an unknown cause. So the zero of these shifts is unsure by about that much, and those from the blank were mostly more negative than the measured ones.", "threshold_shift_of_all_cells_V": {"mean": -0.883, "standard_error": 0.09, "cells": 110, "mean_from_the_stack_with_no_layer": -0.602}, "r2SCAN": {"vacuum_step_hafnia_less_silica_eV": 0.906, "slab_gap_eV": 1.198, "highest_filled_state_shares": {"O": 0.95, "Si": 0.0, "Hf": 0.05, "Sr": 0.0, "Tc": 0.0}, "lowest_empty_state_shares": {"O": 0.5, "Si": 0.0, "Hf": 0.01, "Sr": 0.01, "Tc": 0.48}, "threshold_shift_V": -1.997, "largest_force_left_eV_per_angstrom": 0.28, "dopants": {"Sr": {"effective_coordination_number": 5.36, "oxygen_bond_angstrom": 2.538, "share_of_its_oxygens_on_Si": 0.43, "share_of_its_oxygens_on_Hf": 0.36}, "Tc": {"effective_coordination_number": 4.03, "oxygen_bond_angstrom": 1.724, "share_of_its_oxygens_on_Si": 0.0, "share_of_its_oxygens_on_Hf": 0.25}}, "Si_O_Si_bridges": 45, "oxygens_on_one_Si": 6, "O_O_bonds": 0}, "structure_from_the_learned_potentials": {"cell_angstrom": [10.5, 10.5, 30.0], "elements": "O O O Si O O Si Si O O O O O O Si O O Si Si O O O Si O O Si Si Si Si O O O Si Si O O O O O O O O O Si O Si O O O O O O Si Si Si O Si O Si O Si O O Si O Si Si O O O O O O O Hf Hf O O O Hf O O O Hf O Hf Hf O O O O Hf O Hf O O Hf O Hf O Hf O O Hf O Hf O O O O O O Hf O O O O Hf Hf Hf O O O O O Hf O Hf O O O Hf Hf Hf O O Hf O Hf O O O O O O O O O Sr O O O Sr O Sr Sr O O O O Tc O Sr Tc Sr", "tags": "010101000100110001111001111100000010100001110011001100111000000011110011212111122111122221111111211112222122122221112211222111121211211221221121111111111111111111111", "positions_angstrom": [[1.491, 1.993, 8.773], [2.376, 4.289, 10.128], [9.067, 2.102, 5.267], [4.544, 9.008, 11.872], [9.126, 8.83, 7.425], [1.324, 5.957, 11.857], [10.117, 4.784, 8.149], [3.852, 3.66, 6.436], [1.049, 8.034, 7.492], [4.298, 8.392, 10.373], [8.272, 7.332, 5.424], [5.706, 0.946, 7.994], [7.298, 2.226, 9.636], [0.337, 10.126, 9.011], [5.2, 6.271, 7.051], [8.322, 10.027, 5.23], [3.523, 3.583, 7.996], [0.618, 1.028, 9.765], [0.761, 5.797, 13.423], [7.73, 6.303, 14.362], [8.638, 8.911, 11.572], [2.605, 4.09, 5.524], [10.39, 8.672, 8.427], [1.479, 0.707, 11.123], [7.345, 7.202, 9.786], [8.338, 2.18, 10.923], [7.432, 9.965, 11.378], [8.917, 6.22, 13.357], [1.323, 4.971, 5.898], [8.034, 4.657, 5.621], [4.728, 7.453, 6.045], [4.507, 6.543, 8.498], [7.152, 0.854, 8.745], [3.943, 8.838, 6.341], [2.213, 6.956, 9.669], [4.949, 4.838, 6.346], [10.457, 5.078, 9.709], [9.481, 3.463, 7.445], [6.614, 1.457, 5.548], [8.233, 0.871, 7.526], [0.058, 4.29, 5.159], [7.228, 10.125, 9.759], [2.94, 2.252, 12.897], [3.582, 7.729, 9.106], [1.112, 4.947, 7.526], [1.286, 8.006, 5.879], [9.776, 1.788, 10.247], [3.607, 2.043, 10.291], [4.82, 10.1, 5.914], [6.773, 6.34, 7.312], [8.161, 3.506, 11.733], [10.02, 7.792, 9.762], [9.26, 3.594, 5.828], [5.319, 1.043, 6.404], [2.745, 2.964, 9.264], [3.901, 8.034, 12.941], [2.98, 1.327, 11.657], [9.29, 6.03, 7.509], [9.034, 8.709, 5.8], [0.013, 8.662, 5.151], [8.076, 6.075, 6.428], [2.578, 8.879, 5.49], [1.52, 6.485, 5.401], [8.101, 0.973, 5.903], [6.102, 9.415, 12.089], [1.455, 5.595, 10.285], [8.612, 7.547, 10.631], [9.908, 4.852, 13.501], [3.565, 8.89, 7.92], [4.25, 2.17, 6.008], [3.692, 10.388, 11.906], [7.94, 0.914, 11.914], [6.904, 5.425, 24.143], [6.828, 3.846, 20.834], [4.192, 5.662, 24.243], [4.244, 10.097, 20.2], [3.869, 3.789, 14.803], [6.179, 1.526, 17.732], [1.864, 5.737, 14.503], [4.308, 1.759, 24.282], [8.216, 0.31, 24.285], [1.646, 9.242, 14.729], [4.512, 3.638, 19.196], [0.84, 8.861, 19.636], [9.393, 9.928, 19.586], [6.973, 7.352, 23.456], [1.41, 3.618, 22.674], [5.27, 7.375, 24.676], [10.49, 3.542, 24.262], [1.068, 0.04, 20.749], [7.833, 7.415, 19.551], [9.486, 3.598, 18.036], [0.085, 7.257, 18.6], [7.945, 0.989, 16.935], [8.431, 1.344, 21.865], [2.514, 2.771, 16.87], [9.566, 9.132, 24.078], [9.672, 4.776, 19.63], [3.727, 5.325, 20.513], [10.179, 7.726, 16.084], [9.822, 1.253, 20.343], [8.032, 8.11, 24.849], [8.319, 6.235, 22.312], [9.182, 5.162, 23.836], [5.699, 2.009, 22.849], [2.564, 2.886, 19.014], [2.722, 2.168, 23.2], [4.902, 5.449, 22.428], [2.486, 3.664, 20.941], [2.338, 5.074, 23.68], [2.987, 0.051, 24.442], [8.491, 9.066, 22.367], [6.394, 3.93, 22.694], [1.1, 2.607, 14.606], [3.44, 9.811, 22.054], [7.51, 4.292, 17.835], [10.265, 6.822, 24.322], [4.181, 8.989, 23.912], [4.233, 7.622, 18.043], [7.407, 9.315, 19.396], [4.639, 3.709, 24.757], [5.5, 0.07, 24.402], [8.027, 3.349, 23.741], [6.256, 0.057, 20.66], [2.297, 5.044, 18.741], [9.3, 6.41, 20.533], [2.626, 6.608, 21.371], [9.393, 1.854, 23.619], [10.245, 4.942, 16.775], [0.214, 0.404, 24.23], [2.69, 7.164, 16.802], [6.433, 3.106, 18.984], [6.836, 0.169, 22.776], [1.176, 6.069, 17.494], [0.275, 7.61, 21.071], [2.885, 7.402, 24.138], [1.695, 0.272, 22.709], [4.894, 6.367, 19.32], [1.302, 6.879, 22.931], [5.807, 8.823, 22.509], [0.334, 1.96, 22.094], [0.055, 5.174, 22.238], [0.844, 8.848, 23.045], [9.707, 10.357, 15.305], [0.519, 2.428, 19.088], [9.371, 2.287, 16.493], [5.344, 9.218, 18.691], [5.415, 7.59, 16.448], [9.038, 2.493, 14.155], [2.859, 8.747, 19.303], [3.43, 0.948, 15.163], [7.722, 9.531, 17.442], [5.341, 10.198, 16.082], [0.896, 9.773, 17.479], [1.466, 8.72, 12.297], [7.787, 6.692, 16.864], [7.191, 1.007, 15.183], [8.591, 6.322, 11.742], [8.38, 1.998, 19.042], [10.294, 7.202, 13.455], [0.386, 9.275, 15.902], [3.424, 1.146, 19.456], [6.769, 5.06, 10.444], [2.739, 2.529, 15.116], [4.112, 6.386, 14.746]]}, "structure_after_r2SCAN": {"cell_angstrom": [10.5, 10.5, 30.0], "elements": "O O O Si O O Si Si O O O O O O Si O O Si Si O O O Si O O Si Si Si Si O O O Si Si O O O O O O O O O Si O Si O O O O O O Si Si Si O Si O Si O Si O O Si O Si Si O O O O O O O Hf Hf O O O Hf O O O Hf O Hf Hf O O O O Hf O Hf O O Hf O Hf O Hf O O Hf O Hf O O O O O O Hf O O O O Hf Hf Hf O O O O O Hf O Hf O O O Hf Hf Hf O O Hf O Hf O O O O O O O O O Sr O O O Sr O Sr Sr O O O O Tc O Sr Tc Sr", "tags": "010101000100110001111001111100000010100001110011001100111000000011110011212111122111122221111111211112222122122221112211222111121211211221221121111111111111111111111", "positions_angstrom": [[1.491, 1.993, 8.773], [2.405, 4.231, 10.158], [9.067, 2.102, 5.267], [4.62, 9.0, 11.812], [9.126, 8.83, 7.425], [1.443, 5.887, 11.941], [10.117, 4.784, 8.149], [3.852, 3.66, 6.436], [1.049, 8.034, 7.492], [4.337, 8.473, 10.296], [8.272, 7.332, 5.424], [5.706, 0.946, 7.994], [7.322, 2.195, 9.642], [0.352, 10.103, 9.065], [5.2, 6.271, 7.051], [8.322, 10.027, 5.23], [3.523, 3.583, 7.996], [0.641, 1.034, 9.785], [0.884, 5.911, 13.524], [7.709, 6.546, 14.098], [8.686, 8.883, 11.513], [2.605, 4.09, 5.524], [10.39, 8.672, 8.427], [1.55, 0.732, 11.117], [7.25, 7.085, 9.998], [8.352, 2.182, 10.913], [7.491, 9.945, 11.328], [9.069, 6.387, 13.342], [1.323, 4.971, 5.898], [8.034, 4.657, 5.621], [4.728, 7.453, 6.045], [4.507, 6.543, 8.498], [7.152, 0.854, 8.745], [3.943, 8.838, 6.341], [2.249, 6.94, 9.739], [4.949, 4.838, 6.346], [10.517, 5.069, 9.711], [9.481, 3.463, 7.445], [6.614, 1.457, 5.548], [8.233, 0.871, 7.526], [0.058, 4.29, 5.159], [7.254, 10.087, 9.713], [3.197, 2.382, 12.69], [3.596, 7.724, 9.103], [1.112, 4.947, 7.526], [1.286, 8.006, 5.879], [9.814, 1.806, 10.266], [3.676, 1.941, 10.149], [4.82, 10.1, 5.914], [6.773, 6.34, 7.312], [8.205, 3.494, 11.758], [9.989, 7.74, 9.687], [9.26, 3.594, 5.828], [5.319, 1.043, 6.404], [2.769, 2.934, 9.249], [3.998, 7.921, 12.785], [3.096, 1.322, 11.573], [9.29, 6.03, 7.509], [9.034, 8.709, 5.8], [0.013, 8.662, 5.151], [8.076, 6.075, 6.428], [2.578, 8.879, 5.49], [1.52, 6.485, 5.401], [8.101, 0.973, 5.903], [6.166, 9.403, 12.056], [1.498, 5.546, 10.346], [8.636, 7.491, 10.611], [10.006, 5.023, 13.629], [3.565, 8.89, 7.92], [4.25, 2.17, 6.008], [3.752, 10.369, 11.91], [7.975, 0.889, 11.867], [7.105, 6.126, 23.862], [6.841, 4.571, 20.521], [4.393, 6.363, 23.962], [4.426, 10.811, 19.927], [4.158, 4.155, 14.322], [6.284, 2.128, 17.466], [1.929, 6.024, 14.681], [4.51, 2.461, 24.002], [8.417, 1.012, 24.004], [1.974, 9.606, 14.365], [4.613, 4.365, 18.839], [0.982, 9.524, 19.33], [9.562, 10.618, 19.246], [7.174, 8.054, 23.176], [1.611, 4.319, 22.393], [5.471, 8.076, 24.395], [10.691, 4.244, 23.981], [1.207, 0.694, 20.479], [8.036, 8.018, 19.336], [9.588, 4.25, 17.762], [0.28, 7.878, 18.305], [8.105, 1.581, 16.849], [8.62, 2.047, 21.593], [2.832, 3.356, 16.531], [9.767, 9.834, 23.797], [9.735, 5.34, 19.412], [4.023, 5.947, 20.352], [10.384, 8.384, 15.804], [10.01, 1.931, 20.073], [8.233, 8.812, 24.569], [8.52, 6.936, 22.031], [9.383, 5.863, 23.556], [5.9, 2.71, 22.569], [2.68, 3.588, 18.716], [2.924, 2.87, 22.92], [5.103, 6.15, 22.147], [2.641, 4.394, 20.617], [2.539, 5.776, 23.399], [3.188, 0.753, 24.161], [8.692, 9.767, 22.087], [6.595, 4.632, 22.414], [1.396, 3.077, 14.297], [3.641, 10.526, 21.771], [7.582, 4.886, 17.53], [10.466, 7.523, 24.042], [4.382, 9.69, 23.631], [4.334, 8.317, 17.84], [7.592, 9.909, 19.226], [4.84, 4.411, 24.476], [5.701, 0.771, 24.122], [8.228, 4.051, 23.46], [6.448, 0.753, 20.388], [2.277, 5.56, 18.17], [9.551, 7.027, 20.275], [2.809, 7.221, 21.046], [9.594, 2.555, 23.338], [10.124, 5.689, 16.5], [0.415, 1.106, 23.949], [2.81, 7.917, 16.532], [6.51, 3.74, 18.696], [7.037, 0.87, 22.496], [1.252, 6.722, 17.016], [0.478, 8.306, 20.784], [3.086, 8.104, 23.857], [1.896, 0.974, 22.428], [5.0, 7.006, 19.032], [1.503, 7.581, 22.65], [6.008, 9.525, 22.228], [0.538, 2.668, 21.803], [0.255, 5.878, 21.945], [1.045, 9.55, 22.765], [10.141, 10.922, 14.807], [0.662, 3.072, 18.788], [9.585, 2.805, 16.322], [5.542, 9.829, 18.488], [5.565, 8.159, 16.265], [9.296, 2.659, 13.998], [3.016, 9.487, 19.045], [3.629, 1.358, 15.036], [7.873, 10.108, 17.251], [5.632, 10.664, 15.852], [1.204, 10.454, 17.086], [1.574, 8.732, 12.128], [7.947, 7.278, 16.746], [7.472, 1.458, 15.034], [8.887, 6.305, 11.708], [8.484, 2.668, 18.812], [10.454, 7.336, 13.43], [0.734, 9.845, 15.544], [3.607, 1.868, 19.211], [6.656, 5.259, 11.399], [3.02, 2.955, 14.837], [4.27, 6.71, 14.861]]}, "run_times": ["melt and quench of 2 cells with the learned potential PET-MAD, 64 runs (165 atoms): 2,570 to 5,866 s each on 4 vCPUs (AMD EPYC, Intel Xeon).", "r²SCAN relaxation, 127 runs (165 atoms): 171 to 1,228 s each on 16 vCPUs (AMD EPYC, Intel Xeon).", "HSE06 single point, 4 runs (165 atoms): 699 to 2,235 s each on 16 vCPUs (AMD EPYC, Intel Xeon)."]}